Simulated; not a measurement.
{"formula": "Ba2LaNbO6", "space_group": "C2/m", "property": "point defect", "of": {"defect": "Nb vacancy"}, "method": {"name": "r²SCAN supercell at one k-point, searched from several starting structures in PBEsol, relaxed in VASP, given its energies by single points in our DFT code, corrected for its size, and set against HSE06's band edges", "program": "VASP 6.6.1 for the supercells' structures, with our DFT code for their energies, our DFT code for the band edges and the permittivity, and pydefect 0.10.1 for the correction", "known_error": "This sort of defect wasn't checked systematically, but donors' levels deeper than 0.1 eV were 0.4 eV from measured ones on average, and anion vacancies' 0.6 eV; formation energies were 0.5 eV off for Schottky and Frenkel pairs, nearly all in halides, and a like calculation of neutral oxygen vacancies was 0.8 eV off. All those tests but the oxygen vacancies' had VASP's energies for the supercells, and not our DFT code's. The cells weren't relaxed again in our DFT code, which would usually change the energies only slightly."}, "notes": ["Charges from +3 to −5 were calculated, in a supercell of 60 atoms whose images lie 10.5 Å apart. There, at one mean-value k-point, away from Γ, VASP relaxed 77 defect structures with PBEsol, and then, with r²SCAN, the best at each charge that the defect held. A relaxation stops, often at its first step in the second functional, once it is predicted to gain under 4 meV more in the first or 8 meV in the second, and that gain is counted. One that runs out of steps may have up to 50 meV left. The size correction (after Kumagai and Oba) uses a static permittivity of 35 to 61 by axis.", "The remaining notes are on the crystal's structure and ground state.", "In a wide-gap oxide of Ti, V, Nb, Ta, Mo or W, the gap in r²SCAN is typically 0 to 15% below the measured edge of absorption, by our tests."], "caution": "Some of these results are doubtful; see the notes after them.", "values": {"host_band_gap_eV": 4.58, "stable_charges": null, "transition_levels": [{"charges": "+3/+2", "above_valence_band_eV": 1.07, "below_conduction_band_eV": 3.51}, {"charges": "+2/+1", "above_valence_band_eV": null, "below_conduction_band_eV": null}, {"charges": "+1/-1", "above_valence_band_eV": null, "below_conduction_band_eV": null}, {"charges": "-1/-3", "above_valence_band_eV": 2.02, "below_conduction_band_eV": 2.57}, {"charges": "-3/-5", "above_valence_band_eV": 2.31, "below_conduction_band_eV": 2.28}], "formation_energy_with_fermi_level_at_valence_band_top_eV": {"+3": 1.55, "+2": 2.62, "+1": null, "0": 5.92, "-1": 7.57, "-3": 11.6, "-5": 16.21}, "formation_energy_with_fermi_level_in_mid_gap_eV": 4.73, "growth_for_these_energies": {"favours_the_defect": "most", "chemical_potentials_from_elements_at_0_K_eV": {"Nb": -9.87}, "in_equilibrium_with": ["O₂ gas at 1000 K and 1 bar", "solid BaLa₂O₄ from the Materials Project", "solid Ba₆Nb₂O₁₁ (structure by analogy)"]}, "opposite_growth": {"chemical_potentials_from_elements_at_0_K_eV": {"Nb": 0.0}, "in_equilibrium_with": ["elemental Nb"], "adds_to_formation_energy_eV": 9.87}, "unpaired_electrons": {"+3": 0, "+2": 1, "+1": 0, "-1": 0, "-3": 0, "-5": 0}}, "structure": {"cell": {"a": 10.529, "b": 6.092, "c": 6.171, "beta": 125.13}, "sites": [["Ba", "4i", 0.2478, 0, 0.7407], ["La", "2a", 0, 0, 0], ["Nb", "2d", 0, 0.5, 0.5], ["O", "4i", 0.2738, 0, 0.2012], ["O", "8j", 0.0402, 0.2687, 0.3152]], "relaxed_in": "r²SCAN", "starting_structure": "a measured one from the Crystallography Open Database"}, "ground_state": {"method": "r²SCAN", "program": "our DFT code", "energy_above_hull_meV_per_atom": 0, "magnetic_order": "none"}, "notes_on_the_results": {"notes": ["Aligned by the mean electrostatic potential, HSE06's valence-band top lies 0.72 eV below r²SCAN's, and its conduction-band bottom 0.29 eV above r²SCAN's, whose gap is 3.58 eV with the supercell's settings. Unless it is said below, a deep level stays put while those edges move, so its depth changes by that edge's shift.", "The formation energies and levels are from single points in our DFT code with r²SCAN, at the same k-point, on the structures that VASP relaxed: the perfect cell's and the defect's at charges of +3, +2, +1, 0, −1, −2, −3, −4 and −5, and also as the trapped hole distorts it. The elements' energies are our DFT code's too, as the chemical potentials are. The structures, the spins, the orbitals that decide which states count and the relaxation that follows a capture are VASP's. So are r²SCAN's own gap and band edges above.", "The level (−1/−3) is where those two charges cross, but the charge −2 may be stable between them, since its hole might trap itself in so polar a crystal, and no distortion that would trap it was calculated. The charge of −1 may not be stable at all, since the state at a charge of −2 may lie lower. The level (−3/−5) takes more than one electron at once (negative U), and there the charge −4 lies 0.31 eV higher with its hole self-trapped (and its self-interaction taken out).", "At a charge of −5, its 6 nearest O (at first 2.01 Å away) move about 0.3 Å outwards. At a charge of −3, one O atom nearby moves 1.0 Å, and then has 1 O at 1.48 Å, while 3 other O atoms move 0.5 to 0.9 Å. At a charge of −1, one O atom nearby moves 1.2 Å, and then has 1 O at 1.49 Å, while 2 other O atoms move 0.9 Å, and 4 atoms have between them formed 2 O–O bonds of 1.49 Å. At a charge of +2, with one unpaired electron and 80% of the atoms' spin on two O, one O atom nearby moves 2.6 Å, into the empty site, and then has 2 O at 1.42 Å, and 5 atoms have between them formed 3 O–O bonds of 1.42 to 1.47 Å. At a charge of +3, one O atom nearby moves 2.5 Å, into the empty site, and then has 3 O at 1.46 Å, and 6 atoms have between them formed 4 O–O bonds of 1.45 to 1.48 Å.", "At a charge of +1 it or the atoms near it can rearrange, but the best such structure that was found misses being stable by 0.53 eV where it comes nearest: one O atom nearby moves 2.3 Å, into the empty site, and then has 2 O at 1.46 to 1.49 Å, and 5 atoms have between them formed 3 O–O bonds of 1.46 to 1.49 Å.", "The following capture's numbers are only for information, and aren't settled, since one of its two states is never stable. At a charge of −4 the defect can capture an electron from the conduction-band bottom, which frees 2.59 eV. The atoms then move, by 7.4 amu^½ Å in mass-weighted distance, and give 1.10 eV to phonons, so the emission peaks at 1.49 eV. Of that relaxation, 0.33 eV is the correction for the cell's size, mostly for the ions' polarisation beyond it. The motion and its forces are only those within the cell. By the forces that set off that motion, the phonons' mean energy is 49 meV, and so the Huang–Rhys factor is 22. That makes the band 0.55 eV wide at half its height in the cold, and 0.64 eV at 300 K. The two states' parabolas cross 0.51 eV up, which is the classical barrier to capture without light. Any error in HSE06's gap passes into these energies. This capture is at the level (−4/−5), 1.99 eV above the valence-band top and 2.59 eV below the conduction-band bottom. That isn't among the levels above, since the state at a charge of −4 misses being stable by 0.31 eV where it comes nearest. In that state the hole traps itself. It is shared by two O, which close from 3.12 to 2.56 Å and hold 38% of its orbital each.", "At a charge of −1 at least one starting structure didn't settle, or rearranged the whole cell, and is left out. At a charge of −3 or above, the vacancy's holes can bond the anions around it in many ways. So further starting structures brought those anions together, or moved one towards the empty site. The most promising new structures, if any, were also relaxed in r²SCAN, and count where it finds them clearly lower. A still lower one isn't ruled out. At a charge of −5 the correction for the cell's size is 2.5 eV. It takes the charge as a point, and hasn't been tested here at so high a charge, so what rests on that state is less sure than usual.", "These further numbers aren't settled. A state at a charge of −2 isn't counted, since this method can't put a further, loosely held hole on the same footing as the trapped first one. If it is counted, then by r²SCAN's own states, at +3, +2, +1, 0, −1, −2, −3, −4 and −5, without the trapped one, the metastable (−2/−3) lies 1.70 eV above the valence-band top.", "The closed shell at a charge of +1 came out unstable beside a stable open one, from whose structure it wasn't started. So a lower form or spin of it may have been missed, and its energy and levels aren't settled.", "These numbers aren't settled, and are only for information. The charges that came out stable are +3, +2, −1, −3 and −5. With the Fermi level at the valence-band top, the formation energy came out at 4.80 eV at a charge of +1. Counted from the valence-band top, the runs put the level (+2/−1) at 1.65 eV.", "With the Fermi level at the valence-band top, the formation energy is 14.21 eV at a charge of −4. By these runs that charge is never stable.", "O₂ is taken as no richer than at 1000 K and 1 bar, and all else is at 0 K. With the Fermi level less than 1.34 eV below the conduction-band bottom its energy is below zero, so it would form until it had pushed the Fermi level back.", "The size correction reaches 2.5 eV, so the energy at a charge of −5 is less sure. At a charge of +3 it has in effect become O on Nb's site beside a vacancy of O. No barrier to that change was calculated, so a plain vacancy may persist, with other levels. Only the nearest neighbours are listed, so longer bonds may be left out. In such a compound of Nb, HSE06's gap may be too wide as well as too narrow, and the levels' depths err with it. The edges' error also passes into the formation energies of charged states, and of those with a shallow or localised carrier."]}, "run_times": {"this_property": ["Our DFT code, r²SCAN single point (10 atoms, 60 k-points): 10 s on 4 vCPUs (Intel Xeon).", "Our DFT code, HSE06 single point with band energies (10 atoms, 3×3×3 k-mesh, bands at 6 k-points): 24 s on 16 vCPUs (AMD EPYC).", "Our DFT code, r²SCAN single point with band energies (10 atoms, 5×5×5 k-mesh, bands at 4 k-points): 19 s on 4 vCPUs (Intel Xeon).", "Our DFT code, r²SCAN DFPT Γ-point phonons, permittivity and Born charges with their ground state (10 atoms, 60 k-points, further k-points of its own for the field's response): 18 s on 16 vCPUs (AMD EPYC).", "pydefect, finite-size charge corrections, 98 runs: 1 to 5 s each on 4 vCPUs, summing to 3.8 min.", "Our DFT code, r²SCAN single point, 11 runs (1 k-point): from 17 s (60 atoms) to 56 s (59 atoms, spin-polarised, charged cell) on 4 vCPUs (Intel Xeon), summing to 6.2 min.", "Our DFT code, r²SCAN single point with band energies (10 atoms, 5×5×5 k-mesh, bands at 16 k-points): 14 s on 4 vCPUs (Intel Xeon).", "Its runs, timed or not, include those on the perfect crystal, and any on an element, but not those behind its hull of competing phases."]}}